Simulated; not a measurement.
{"formula": "Rb4(O2)Br3", "space_group": "C2/c", "property": "relaxed structure and formation energy", "method": {"name": "r²SCAN+rVV10", "program": "dft"}, "notes": ["The hull is built from a list of measured and predicted phases of these elements, in the same method. Most of those were relaxed by a learned potential and then loosely by DFT, which in a few left the potential's cell as it was.", "A label such as Rb1 counts that element's sites, in the structure's order.", "The formation energy is relative to bcc Rb, O₂ molecules and solid Br₂.", "Our list of phases has no other structure of this formula, so none was compared.", "Where the moments lie on non-metals, the gap in r²SCAN+rVV10 can be far narrower than a hybrid functional's.", "r²SCAN+rVV10 can choose the wrong magnetic order, or give one to a crystal that really has none."], "caution": "Some of these results are doubtful; see the notes after them.", "structure": {"cell": {"a": 15.433, "b": 9.015, "c": 8.636, "beta": 90.07}, "sites": [["Rb", "8f", 0.0662, 0.2249, 0.0177], ["Rb", "8f", 0.2168, 0.4622, 0.3385], ["O", "8f", 0.2494, 0.2842, 0.0686], ["Br", "4e", 0, 0.5232, 0.25], ["Br", "8f", 0.1324, 0.1173, 0.3902]], "relaxed_in": "r²SCAN+rVV10", "before_relaxation": {"source": "a calculated one from the Alexandria database", "space_group": "C2/c", "cell": {"a": 16.486, "b": 8.812, "c": 9.24, "beta": 95.65}, "sites": [["Rb", "8f", 0.0526, 0.2257, 0.0334], ["Rb", "8f", 0.2223, 0.4771, 0.3268], ["O", "8f", 0.2265, 0.2768, 0.0503], ["Br", "4e", 0, 0.5339, 0.25], ["Br", "8f", 0.1332, 0.1128, 0.3901]]}}, "values": {"formation_energy_eV_per_atom": -1.611, "energy_above_hull_meV_per_atom": 42, "cohesive_energy_eV_per_atom": 3.11, "band_gap_eV": 1.07, "gap_is_direct": true, "least_direct_gap_eV": 1.07, "density_g_per_cm3": 3.39, "volume_Å3_per_atom": 33.37, "magnetic_order": "ferromagnetic", "kind_of_order_is_decided_in_this_method": false, "net_moment_μB_per_formula_unit": 1.0, "dimensions_of_bonding": 3, "is_polar": false, "nearest_neighbours_Å": {"O–O": 1.34, "Rb–O": 2.87, "Rb–Br": 3.31}, "neighbours": {"Rb1": "2 O at 2.91 and 2.94 Å (26° apart) and 5 Br at 3.31 to 3.51 Å", "Rb2": "3 O (1 at 2.87, 1 at 3.06 and 1 at 3.07 Å) and 4 Br at 3.36 to 3.48 Å", "O": "1 O at 1.34 Å and 5 Rb at 2.87 to 3.07 Å", "Br1": "6 Rb (2 at 3.40, 2 at 3.48 and 2 at 3.51 Å)", "Br2": "6 Rb at 3.31 to 3.51 Å"}, "shortest_distances_of_other_pairs_Å": {"Rb–Rb": 3.97}, "lowest_mixture_of_other_formulas": [{"formula": "RbBr", "space_group": "Pm-3m", "share_of_atoms": 0.667, "formation_energy_eV_per_atom": -1.985, "structure_is_from": "the Materials Project"}, {"formula": "RbO2", "space_group": "Immm", "share_of_atoms": 0.333, "formation_energy_eV_per_atom": -0.992, "structure_is_by_analogy": true}], "energy_above_that_mixture_meV_per_atom": 42}, "notes_on_the_results": {"notes": ["DFT reaches this structure both by itself and after a learned potential has taken the relaxation's first steps. No distortion of lower symmetry was looked for, except any that an order of spins or orbitals brings, so the crystal may be unstable against one.", "The lowest orders that were compared lie within 1 meV per magnetic atom of each other, so in this method the crystal would order only below about 10 K, if at all, unless other pairs of spins couple more strongly.", "The RbBr in the mixture lies 3 meV per atom below its usual form, which is in space group Fm-3m (COD 9009737).", "The magnetic order is undecided, since the lowest states are too close to rank with confidence.", "The band gap is direct, at Γ. Both edges of the gap belong to the minority spin."], "on_the_method": {"known_error": "On compounds with a large volume per atom in our tests, it missed measured formation enthalpies by 0.06 eV per atom and volumes by 1.7% on average. Its competing phases and elements may have used any of our builds. Put on one zero, their energies agreed within 0.13 meV per atom in nine of ten, but about one magnetic run in fifty ended in another state."}}, "run_times": {"relaxation_and_ground_state": ["The learned potential PET-MAD, first guess at the structure, which DFT may not use (18 atoms): 12 s on 4 vCPUs (Intel Xeon).", "r²SCAN+rVV10 single point, 18 runs (spin-polarised): from 7 s (18 atoms, 18 k-points, light settings) to 46 s (36 atoms, 18 k-points, light settings) on 16 vCPUs, summing to 5.7 min.", "r²SCAN+rVV10 single point (18 atoms, 18 k-points, light settings): 14 s on 4 vCPUs (Intel Xeon).", "r²SCAN+rVV10 relaxation, 6 runs (spin-polarised): from 11 s (18 atoms, 15 k-points, 4 steps) to 97 s (36 atoms, 8 k-points, 12 steps) on 16 vCPUs (Intel Xeon), summing to 3.7 min.", "r²SCAN+rVV10 single point with band energies, 2 runs (18 atoms, 72 k-points, spin-polarised): 31 s (bands at 50 k-points) and 41 s (bands at 14 k-points) on 16 vCPUs (Intel Xeon).", "Together these used 2.9 vCPU-hours."]}}